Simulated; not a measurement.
{"formula": "NiPt", "space_group": "Cm", "property": "electric field gradients and quadrupole couplings", "method": {"name": "r²SCAN", "program": "our DFT code", "known_error": "These runs use our DFT code's usual PAW data, as the ground state did."}, "notes": ["The gradients are for atoms at rest. Vzz is the tensor's principal value of largest size. A coupling is the size of eQVzz/h, for the isotope's tabulated quadrupole moment Q (Stone, IAEA, INDC(NDS)-0833, 2021). A site's number counts its element's sites in the structure's order.", "Spin–orbit coupling is left out, which can move the gradients at and beside Pt. In our tests it moved some heavy elements' by next to nothing, and Bi's in Bi₂Se₃ by over half.", "The gradients are those of the magnetic state, whose order, uneven filling of the orbitals or slight distortion can give a site a gradient or an asymmetry that the structure's symmetry forbids. Where it makes a site's atoms differ, the largest is given. An NQR line leaves out the hyperfine field of that order, which would split it.", "The remaining notes are on the crystal's structure and ground state.", "r²SCAN can give a metal moments that are too large, or that the real one lacks, and can choose the wrong order."], "caution": "Some of these results are doubtful; see the notes after them.", "structure": {"cell": {"a": 8.807, "b": 2.705, "c": 7.324, "beta": 114.31}, "sites": [["Ni", "2a", 0, 0, 0], ["Ni", "2a", 0.0038, 0, 0.4948], ["Ni", "2a", 0.3452, 0, 0.1724], ["Pt", "2a", 0.344, 0, 0.6644], ["Pt", "2a", 0.6618, 0, 0.3167], ["Pt", "2a", 0.6761, 0, 0.8504]], "relaxed_in": "r²SCAN", "starting_structure": "a calculated one from the Alexandria database"}, "values": {"sites": {"Ni1": {"Vzz_1e21_V_per_m2": 1.01, "asymmetry": 0.82, "isotope": "61Ni", "quadrupole_coupling_size_MHz": 3.96, "highest_NQR_line_MHz": 2.19}, "Ni2": {"Vzz_1e21_V_per_m2": 2.42, "asymmetry": 0.27, "isotope": "61Ni", "quadrupole_coupling_size_MHz": 9.46, "highest_NQR_line_MHz": 4.79}, "Ni3": {"Vzz_1e21_V_per_m2": -2.72, "asymmetry": 0.16, "isotope": "61Ni", "quadrupole_coupling_size_MHz": 10.7, "highest_NQR_line_MHz": 5.36}, "Pt1": {"Vzz_1e21_V_per_m2": -2.39, "asymmetry": 0.15, "Vzz_axis": "along b (towards a neighbouring Pt)"}, "Pt2": {"Vzz_1e21_V_per_m2": -4.87, "asymmetry": 0.68, "Vzz_axis": "along b (towards a neighbouring Pt)"}, "Pt3": {"Vzz_1e21_V_per_m2": 6.12, "asymmetry": 0.28, "Vzz_axis": "at 34° to its shortest bond (to Ni)"}}}, "ground_state": {"method": "r²SCAN", "program": "our DFT code", "energy_above_hull_meV_per_atom": 39, "magnetic_order": "ferromagnetic"}, "notes_on_the_results": {"notes": ["At Pt1, a coarser mesh of k-points changes the gradient by 17%.", "By Löwdin's projections in our DFT code, Pt1's d orbitals hold 9.00 electrons, and dxy + dx²−y² − (dxz + dyz)/2 − dz² is +0.03, with z along the axis of Vzz; Pt2's d orbitals hold 9.04 electrons, and dxy + dx²−y² − (dxz + dyz)/2 − dz² is +0.05, with z along the axis of Vzz; Pt3's d orbitals hold 9.05 electrons, and dxy + dx²−y² − (dxz + dyz)/2 − dz² is −0.07, with z along the axis of Vzz. These counts move charge from anions to cations, so they compare only between sites with like neighbours, and to about 0.03 electron. A positive imbalance makes Vzz more positive, but uneven p orbitals, which aren't counted, often outweigh it.", "The gradient at Pt1, Pt2 and Pt3 is what is left of large parts that cancel.", "The gradient at Ni1, Ni2 and Ni3 is less sure than the known error says. In our repeats of gradients over 0.3 × 10²¹ V/m² that passed our other checks, our DFT code's and VASP's sizes differed by over a quarter at 17 of 48 sites of Ni, against 4% of the sites of most other elements.", "At Ni1, Ni2 and Ni3, a coarser mesh of k-points may change the gradient by up to a quarter, or by 0.04 × 10²¹ V/m² where it is small.", "We haven't compared a gradient at Pt1, Pt2 and Pt3 with measurement, so the known error doesn't cover it.", "Where the asymmetry is near 1, Vzz's sign and axis say little.", "The remaining notes are on the crystal's structure and ground state.", "The crystal's relaxation moved far from the starting structure.", "The crystal lies 39 meV per atom above another structure of this formula, one from the Materials Project in space group P4/mmm."]}, "run_times": {"this_property": ["Our DFT code, r²SCAN single point with electric field gradients (6 atoms, 5,400 k-points, spin-polarised): 2.4 min on 16 vCPUs (Intel Xeon).", "Our DFT code, r²SCAN single point with electric field gradients on a coarser k-mesh as a check (6 atoms, 2,304 k-points, spin-polarised): 4.0 min on 16 vCPUs (Intel Xeon).", "Our DFT code, r²SCAN single point (6 atoms, 1,200 k-points, spin-polarised): 2.5 min on 16 vCPUs (AMD EPYC).", "Together these used 2.4 vCPU-hours."]}}